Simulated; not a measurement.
{"formula": "Ta2Nb4W", "space_group": "P-1", "property": "plasma frequency and Fermi velocity", "method": {"name": "r²SCAN", "program": "The DFT code and BoltzTraP2 26.3.1", "known_error": "In our tests on 28 metals, its plasma frequencies missed the measured ones by 13% in the median and were mostly too high, most of all in the magnets Fe and FeSn, at 1.7 and 2.6 times the measured."}, "notes": ["The sums over the Fermi surface are at 300 K, without spin–orbit coupling. The plasma frequency is Drude's, unscreened. All electrons are taken to have one mean free path λ, which isn't calculated. Correlations that make electrons heavier are left out."], "caution": "Some of these results are doubtful; see the notes after them.", "structure": {"cell": {"a": 2.852, "b": 7.103, "c": 7.129, "alpha": 117.78, "beta": 97.95, "gamma": 97.17}, "sites": [["Ta", "2i", 0.2862, 0.7165, 0.1389], ["Nb", "2i", 0.131, 0.86, 0.5749], ["Nb", "2i", 0.4344, 0.5751, 0.7159], ["W", "1a", 0, 0, 0]], "relaxed_in": "r²SCAN", "starting_structure": "a calculated one from the Alexandria database"}, "values": {"plasma_frequency_eV": 6.77, "rms_fermi_velocity_1e5_m_per_s": 5.24, "resistivity_times_mean_free_path_1e-16_ohm_m2": 6.22, "lowest_plasma_frequency_eV": 6.47, "highest_plasma_frequency_eV": 7.04, "resistivity_times_mean_free_path_along_best_axis_1e-16_ohm_m2": 5.91, "resistivity_times_mean_free_path_along_worst_axis_1e-16_ohm_m2": 6.45}, "ground_state": {"method": "r²SCAN", "program": "dft", "energy_above_hull_meV_per_atom": 23, "magnetic_order": "none"}, "notes_on_the_results": {"notes": ["The plasma frequency is 7.04 eV at 10° from the normal to the ab plane, 6.78 at 14° from b and 6.47 at 5° from a, with a root mean square of 6.77. On their own k-mesh, these sums have 1.13 states per eV and atom at the Fermi level.", "The resistivity times λ is 5.91 × 10⁻¹⁶ Ω m² at 16° from the normal to the ab plane, 6.33 at 7° from [110] and 6.45 at 18° from the normal to the bc plane, with a harmonic mean of 6.22.", "A check of the slopes at some points suggests that the interpolation makes the plasma frequency about 4% too low."]}, "run_times": {"this_property": ["r²SCAN single point with band energies, 22 runs (7 atoms, 420 k-points): from 13 s (bands at 320 k-points) to 28 s (bands at 1,809 k-points) on 16 vCPUs (AMD EPYC), summing to 8.0 min.", "BoltzTraP2, band interpolation and Boltzmann transport, 3 runs (7 atoms, 9 bands): from 12 s (338 irreducible k-points) to 49 s (2,705 irreducible k-points) on 4 vCPUs (AMD EPYC), summing to 78 s.", "BoltzTraP2, band interpolation and Boltzmann transport, 2 runs (7 atoms, 9 bands): 2.4 min (7,868 irreducible k-points) and 20 min (16,285 irreducible k-points) on 32 vCPUs (AMD EPYC).", "Together these used 14 vCPU-hours."]}}